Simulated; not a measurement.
{"material": "amorphous SiO₂/largely crystalline HfO₂ with an oxide layer of 50% Mg and 50% Sm", "family": "dipole layers between amorphous silica and largely crystalline hafnia", "design": {"dopant": "Mg", "codopant": "Sm", "share": 50}, "added_cations_1e14_per_cm2": {"Mg": 3.63, "Sm": 3.63}, "method": "Learned potentials made this structure. NEP89 quenched the two films, and PET-MAD relaxed them, and then, with every mass set to 25 u, melted the middle of the stack at 5000 K, held it at 3200 K for 4.5 ps, cooled it to 1400 K in 9 ps and then to 100 K, and relaxed it. r²SCAN in our DFT code at 500 eV (PAW, Γ point, dipole correction) then relaxed it for up to 12 steps, towards 0.12 eV/Å. Atoms tagged 0 stayed where the potentials put them, and those tagged 2 moved as one body. The undoped stacks' and crystalline oxides' values were calculated beforehand in our DFT code, with the same PAW files. A threshold shift is the vacuum step of a blank, which is the same stack with a layer of HfO₂, less this stack's. The learned potential is poor for open 4f shells, so it melted Y in place of Sm, and only the DFT relaxation tells the two apart. There Sm is trivalent, with its 4f electrons held in the core, so their levels are left out of the gap.", "check_against_measurements": "This method missed its check: for six elements, differences between mean shifts were 0.32 V off, where 0.25 was allowed and predicting no change gives 0.44. That supports a large change's direction, and not its size. The other quantities are unchecked. No measured shift was compared for Sm.", "limits": "There is no silicon channel, gate metal or fixed charge, and the layer was put at the interface by hand. The potentials have no explicit long-range electrostatics. PET-MAD's energies favour large dipoles more than r²SCAN's do, so it probably exaggerates differences between layers. The slab's free faces can set its gap. The melt's height is fixed by an assumed volume for each oxide, which the added thickness mostly repeats.", "note": "This is one small glass. Its step scatters from glass to glass by 0.6 to 1.2 V, depending on the layer, so only the mean of many is a prediction. A state's shares are as our DFT code divides it among the atoms, and another division would give other shares.", "caution": "Some of these results are doubtful; see the notes after them.", "zero_of_the_shifts": "The blank only adds HfO₂ to HfO₂, which should shift nothing, yet its vacuum step lies 0.26 ± 0.05 V from that of the stack with no layer, for an unknown cause. So the zero of these shifts is unsure by about that much, and those from the blank were mostly more negative than the measured ones.", "threshold_shift_of_all_cells_V": {"mean": -0.436, "standard_error": 0.072, "cells": 128, "mean_from_the_stack_with_no_layer": -0.172}, "r2SCAN": {"vacuum_step_hafnia_less_silica_eV": -1.08, "slab_gap_eV": 4.317, "highest_filled_state_shares": {"O": 0.94, "Si": 0.04, "Hf": 0.0, "Mg": 0.01, "Sm": 0.0}, "lowest_empty_state_shares": {"O": 0.4, "Si": 0.0, "Hf": 0.6, "Mg": 0.0, "Sm": 0.0}, "threshold_shift_V": -0.022, "largest_force_left_eV_per_angstrom": 0.085, "dopants": {"Mg": {"effective_coordination_number": 4.66, "oxygen_bond_angstrom": 2.055, "share_of_its_oxygens_on_Si": 0.53, "share_of_its_oxygens_on_Hf": 0.59}, "Sm": {"effective_coordination_number": 5.15, "oxygen_bond_angstrom": 2.345, "share_of_its_oxygens_on_Si": 0.48, "share_of_its_oxygens_on_Hf": 0.67}}, "Si_O_Si_bridges": 40, "oxygens_on_one_Si": 16, "O_O_bonds": 0}, "structure_from_the_learned_potentials": {"cell_angstrom": [10.5, 10.5, 29.0], "elements": "O Si O Si O O Si Si O Si O Si O O O O Si O O O O Si Si O O O Si O O O O O Si O O O O Si O O O O Si O O Si Si Si O O O Si O O Si O O O O O O Si Si O O O O O Si Si Si Si O O O O O Hf O Hf O Hf O O O O Hf O O O Hf O O O Hf Hf O O O O O Hf O O O Hf O O O O O Hf Hf Hf Hf Hf Hf O O Hf O O O O Hf Hf O Hf O O Hf O Hf O O O O Hf Hf Hf O O O O Mg Sm O Mg O Mg O O O O O O Sm O Mg O Sm Sm", "tags": "110001111000001110101000011001101010100010010100000011001001111111111100121211121111221212211211111221221222122112122122212212122222111122121211111111111111111111", "positions_angstrom": [[8.43, 0.629, 15.543], [7.532, 3.68, 10.759], [5.775, 4.204, 5.744], [0.482, 7.724, 6.388], [7.397, 4.171, 7.754], [3.289, 3.793, 10.074], [5.48, 10.443, 11.082], [7.178, 7.353, 15.89], [7.938, 2.758, 12.019], [7.151, 4.893, 6.307], [1.87, 5.605, 8.623], [2.647, 4.184, 8.633], [4.549, 8.046, 6.645], [10.038, 4.964, 7.619], [6.798, 2.633, 9.788], [6.75, 5.089, 10.694], [6.311, 6.526, 10.068], [0.224, 9.252, 5.843], [7.551, 7.606, 9.901], [6.677, 8.81, 7.758], [5.339, 1.336, 11.854], [1.114, 0.074, 6.296], [10.056, 5.0, 5.988], [2.691, 8.866, 8.549], [0.391, 0.531, 7.664], [2.502, 4.756, 12.498], [2.429, 3.611, 11.4], [0.072, 7.45, 7.963], [1.223, 1.496, 5.515], [0.061, 6.008, 10.279], [10.262, 1.682, 12.606], [8.544, 4.627, 5.483], [2.801, 9.429, 10.058], [0.797, 4.043, 5.507], [7.722, 3.327, 15.079], [3.434, 2.932, 5.799], [6.759, 10.12, 10.092], [5.918, 7.465, 7.276], [4.088, 4.281, 7.898], [10.306, 6.548, 5.505], [5.241, 9.294, 12.275], [8.363, 1.619, 7.849], [0.286, 5.98, 8.644], [0.922, 3.467, 10.667], [2.669, 10.062, 6.349], [6.363, 4.199, 15.086], [9.507, 0.617, 8.471], [7.537, 9.067, 9.104], [5.611, 6.534, 8.569], [2.092, 7.518, 6.336], [8.942, 9.605, 8.576], [4.738, 3.371, 6.702], [8.994, 4.073, 10.174], [9.54, 1.112, 10.166], [7.131, 2.637, 8.239], [1.788, 3.089, 7.761], [10.356, 4.852, 12.603], [5.706, 2.26, 7.472], [6.842, 6.506, 6.34], [5.49, 3.92, 13.756], [4.197, 10.243, 10.095], [8.816, 1.336, 11.902], [4.368, 7.931, 12.123], [5.247, 6.958, 11.196], [7.978, 0.178, 12.557], [1.501, 10.172, 10.483], [3.697, 7.315, 13.459], [0.303, 8.257, 17.712], [8.645, 2.2, 15.858], [10.229, 4.555, 11.054], [1.808, 2.898, 6.123], [3.081, 8.616, 6.983], [7.311, 5.018, 18.116], [2.028, 9.041, 23.513], [0.626, 3.186, 18.435], [5.528, 9.039, 23.508], [5.416, 5.489, 19.86], [0.11, 7.024, 19.373], [9.101, 0.199, 19.723], [3.779, 2.642, 23.075], [3.885, 8.229, 17.746], [2.074, 9.474, 17.945], [0.459, 0.294, 17.68], [3.876, 0.27, 17.679], [3.781, 4.111, 21.684], [7.28, 4.11, 21.693], [9.183, 4.096, 18.392], [2.037, 6.598, 23.457], [1.952, 5.613, 16.021], [0.278, 4.114, 21.696], [7.278, 2.637, 23.079], [5.763, 2.624, 19.264], [6.663, 7.633, 17.469], [9.028, 6.597, 23.464], [3.779, 6.942, 19.413], [5.35, 4.209, 18.221], [2.014, 8.094, 19.502], [0.043, 5.671, 17.761], [5.44, 3.611, 16.311], [2.032, 3.79, 23.504], [7.282, 1.385, 21.493], [5.469, 9.466, 18.264], [3.787, 6.639, 21.498], [0.271, 1.388, 21.498], [8.289, 2.42, 17.483], [5.531, 5.228, 21.981], [0.276, 9.36, 21.699], [7.281, 6.638, 21.502], [9.09, 5.525, 19.897], [3.777, 9.359, 21.692], [9.026, 3.788, 23.512], [0.454, 7.072, 15.98], [4.468, 2.217, 13.455], [3.78, 7.89, 23.085], [2.047, 4.552, 17.852], [0.278, 7.893, 23.092], [9.028, 5.229, 21.988], [3.441, 3.087, 18.074], [5.53, 1.345, 23.445], [7.279, 7.89, 23.089], [3.777, 1.384, 21.493], [2.019, 0.414, 19.756], [7.281, 9.357, 21.694], [5.53, 6.595, 23.458], [0.242, 1.408, 19.37], [0.277, 2.641, 23.083], [5.556, 0.175, 19.877], [5.529, 10.473, 21.976], [0.28, 6.64, 21.507], [9.026, 9.041, 23.517], [2.027, 10.477, 21.981], [5.526, 3.787, 23.505], [7.231, 6.733, 19.342], [2.059, 5.493, 19.669], [6.603, 5.842, 15.391], [8.817, 7.97, 19.238], [2.027, 1.349, 23.449], [9.027, 10.477, 21.982], [7.376, 1.433, 19.35], [2.031, 5.23, 21.982], [8.968, 2.76, 19.831], [9.025, 1.346, 23.456], [2.899, 2.445, 14.822], [5.558, 8.007, 19.701], [3.912, 1.488, 19.441], [9.042, 9.623, 17.403], [2.051, 8.414, 16.039], [0.915, 1.313, 11.069], [0.482, 7.276, 14.07], [6.93, 10.374, 14.27], [3.907, 5.691, 17.746], [2.569, 2.192, 12.147], [8.811, 7.543, 16.0], [6.415, 8.514, 15.082], [5.29, 1.061, 14.769], [10.141, 2.793, 15.645], [0.932, 3.047, 13.984], [7.108, 0.008, 17.872], [4.095, 1.835, 16.319], [2.983, 8.172, 11.187], [3.726, 7.09, 15.742], [1.518, 6.705, 12.425]]}, "structure_after_r2SCAN": {"cell_angstrom": [10.5, 10.5, 29.0], "elements": "O Si O Si O O Si Si O Si O Si O O O O Si O O O O Si Si O O O Si O O O O O Si O O O O Si O O O O Si O O Si Si Si O O O Si O O Si O O O O O O Si Si O O O O O Si Si Si Si O O O O O Hf O Hf O Hf O O O O Hf O O O Hf O O O Hf Hf O O O O O Hf O O O Hf O O O O O Hf Hf Hf Hf Hf Hf O O Hf O O O O Hf Hf O Hf O O Hf O Hf O O O O Hf Hf Hf O O O O Mg Sm O Mg O Mg O O O O O O Sm O Mg O Sm Sm", "tags": "110001111000001110101000011001101010100010010100000011001001111111111100121211121111221212211211111221221222122112122122212212122222111122121211111111111111111111", "positions_angstrom": [[8.467, 0.88, 15.274], [7.525, 3.683, 10.74], [5.775, 4.204, 5.744], [0.482, 7.724, 6.388], [7.397, 4.171, 7.754], [3.279, 3.859, 10.089], [5.471, 10.515, 10.998], [7.223, 7.422, 15.629], [7.957, 2.778, 11.996], [7.151, 4.893, 6.307], [1.87, 5.605, 8.623], [2.647, 4.184, 8.633], [4.549, 8.046, 6.645], [10.038, 4.964, 7.619], [6.779, 2.638, 9.78], [6.775, 5.105, 10.684], [6.337, 6.532, 10.048], [0.224, 9.252, 5.843], [7.578, 7.61, 9.89], [6.677, 8.81, 7.758], [5.363, 1.401, 11.778], [1.114, 0.074, 6.296], [10.056, 5.0, 5.988], [2.691, 8.866, 8.549], [0.391, 0.531, 7.664], [2.407, 4.72, 12.524], [2.396, 3.614, 11.385], [0.072, 7.45, 7.963], [1.223, 1.496, 5.515], [0.021, 6.0, 10.259], [10.256, 1.715, 12.595], [8.544, 4.627, 5.483], [2.811, 9.514, 10.005], [0.797, 4.043, 5.507], [7.639, 3.497, 14.765], [3.434, 2.932, 5.799], [6.742, 10.144, 10.031], [5.918, 7.465, 7.276], [4.088, 4.281, 7.898], [10.306, 6.548, 5.505], [5.227, 9.366, 12.18], [8.363, 1.619, 7.849], [0.286, 5.98, 8.644], [0.899, 3.476, 10.643], [2.669, 10.062, 6.349], [6.275, 4.354, 14.784], [9.507, 0.617, 8.471], [7.537, 9.067, 9.104], [5.611, 6.534, 8.569], [2.092, 7.518, 6.336], [8.942, 9.605, 8.576], [4.738, 3.371, 6.702], [8.979, 4.044, 10.108], [9.545, 1.136, 10.153], [7.131, 2.637, 8.239], [1.788, 3.089, 7.761], [10.258, 4.845, 12.563], [5.706, 2.26, 7.472], [6.842, 6.506, 6.34], [5.407, 4.03, 13.462], [4.178, 10.374, 10.014], [8.837, 1.358, 11.843], [4.389, 7.991, 12.015], [5.281, 6.984, 11.16], [7.987, 0.178, 12.426], [1.482, 10.197, 10.448], [3.688, 7.337, 13.298], [0.333, 8.263, 17.476], [8.459, 2.424, 15.687], [10.183, 4.538, 11.02], [1.808, 2.898, 6.123], [3.081, 8.616, 6.983], [7.345, 5.088, 17.806], [2.062, 9.037, 23.23], [0.707, 3.187, 18.252], [5.562, 9.035, 23.226], [5.463, 5.488, 19.587], [0.129, 7.011, 19.12], [9.118, 0.195, 19.406], [3.812, 2.637, 22.792], [3.912, 8.234, 17.516], [2.103, 9.45, 17.684], [0.527, 0.339, 17.367], [3.89, 0.262, 17.432], [3.815, 4.107, 21.401], [7.314, 4.106, 21.41], [9.221, 4.082, 18.024], [2.07, 6.594, 23.175], [1.933, 5.499, 15.723], [0.311, 4.11, 21.414], [7.311, 2.633, 22.797], [5.751, 2.639, 19.068], [6.656, 7.664, 17.186], [9.061, 6.593, 23.182], [3.813, 6.948, 19.169], [5.432, 4.206, 17.981], [2.044, 8.074, 19.242], [0.119, 5.671, 17.515], [5.364, 3.795, 16.013], [2.065, 3.786, 23.222], [7.316, 1.38, 21.211], [5.491, 9.475, 18.0], [3.82, 6.635, 21.216], [0.304, 1.384, 21.216], [7.917, 2.562, 17.24], [5.564, 5.224, 21.698], [0.309, 9.355, 21.416], [7.315, 6.633, 21.22], [9.131, 5.491, 19.594], [3.81, 9.355, 21.41], [9.06, 3.784, 23.23], [0.489, 7.042, 15.776], [4.428, 2.278, 13.331], [3.813, 7.886, 22.803], [2.091, 4.525, 17.638], [0.312, 7.888, 22.81], [9.062, 5.225, 21.706], [3.491, 3.065, 17.83], [5.563, 1.341, 23.162], [7.312, 7.885, 22.806], [3.811, 1.38, 21.21], [2.044, 0.375, 19.492], [7.314, 9.352, 21.412], [5.563, 6.591, 23.176], [0.279, 1.391, 19.097], [0.31, 2.637, 22.8], [5.581, 0.171, 19.604], [5.563, 10.469, 21.693], [0.314, 6.636, 21.224], [9.06, 9.036, 23.234], [2.06, 10.472, 21.699], [5.559, 3.783, 23.223], [7.269, 6.748, 19.065], [2.097, 5.48, 19.438], [6.498, 6.0, 15.056], [8.843, 7.963, 18.979], [2.06, 1.345, 23.167], [9.06, 10.473, 21.7], [7.372, 1.448, 19.064], [2.065, 5.226, 21.7], [9.015, 2.723, 19.446], [9.058, 1.342, 23.173], [2.873, 2.475, 14.718], [5.596, 8.01, 19.438], [3.933, 1.481, 19.185], [9.059, 9.66, 17.053], [2.087, 8.342, 15.818], [0.921, 1.328, 11.075], [0.385, 7.359, 13.891], [6.941, 10.509, 14.104], [3.922, 5.66, 17.541], [2.581, 2.168, 12.055], [8.847, 7.464, 15.8], [6.61, 8.683, 14.864], [5.3, 1.163, 14.64], [9.904, 3.212, 15.829], [0.863, 3.203, 14.042], [7.088, 0.059, 17.565], [4.074, 1.858, 16.172], [3.038, 8.251, 11.077], [3.837, 6.969, 15.545], [1.481, 6.786, 12.255]]}, "notes_on_the_results": {"known_limit": "Where our DFT code holds a lanthanide's 4f shell in the core, it uses pslibrary's PAW files with an added f projector. That projector was set by agreement with VASP, so a repeat in VASP isn't wholly independent. "}, "run_times": ["melt and quench of 2 cells with the learned potential PET-MAD, 64 runs (162 atoms): 2,073 to 5,385 s each on 4 vCPUs (AMD EPYC, Intel Xeon).", "r²SCAN relaxation in our DFT code, 128 runs (162 atoms): 126 to 837 s each on 16 vCPUs (AMD EPYC, Intel Xeon).", "HSE06 single point in our DFT code, 4 runs (162 atoms): 454 to 574 s each on 16 vCPUs (AMD EPYC)."]}